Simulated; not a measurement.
{"material": "MoNi₃ on GaP(001)", "family": "metallic compounds on III–V and II–VI semiconductors", "design": {"semiconductor": "GaP", "face": "(001)", "contact": "MoNi3"}, "name": "MoNi₃ on GaP(001)", "semiconductor": "GaP", "semiconductor_face": "(001)", "contact": "MoNi3", "contact_structure": "relaxed from COD 1522820", "contact_space_group": "Pmmn", "spin": "none, so any magnetic order is left out", "terminating_element": null, "segregated_element": null, "method": "Periodic cells of alternating semiconductor and contact, each with two interfaces and its own orientation of the contact, which takes the strain. The learned potential PET-MAD chose each cell's endings and arrangement. Our DFT code then relaxed all but the semiconductor's middle in r²SCAN (PAW, 480 eV). A barrier joins r²SCAN's Fermi level to the bulk's HSE06 band edges through the electrostatic potential in that middle, with spin–orbit coupling in the valence edge. It and the interface energy are means of the cell's two interfaces. The interface energy is against the bulk semiconductor and the strained contact, whose strain energy is the learned potential's, at the chemical potentials given, which are in the middle of any range that is left free, and against the pure element for any added atoms. That with no reservoir has each cell at the potentials that favour it least, of those that the two crystals allow. A relaxation has settled once its forces are under 0.12 eV/Å and the next step promises under 0.03 eV, or once they are under 0.35 eV/Å and two steps have gained under 0.03 eV.", "check_against_measurements": {"summary": "This method failed its comparison with measurements on such contacts. Against 47 published barriers of cleanly laid contacts on III–V crystals, nearly all pure metals and two on an antimony-covered face, it was 0.30 eV off (root mean square), and 0.19 eV too low on average. The difference between two contacts on one crystal was 0.22 eV off, which is worse than the 0.17 eV of predicting none, though the difference between two semiconductors under one metal did beat that. These compounds, the ordered alloys and interface energies are unchecked. So these values are this method's, and aren't known to be a real contact's.", "properties": {}}, "notes": ["every interface is clean and at 0 K; the search lets the outer 3 to 4 Å of each crystal mix, which for a reactive metal can take up most or all of the contact, as that may be only 11 Å thick", "the search is short and can miss the lowest arrangement, and the barriers have no image lowering or band bending", "the k-mesh is shifted to leave out the zone's centre, so states at a band's very edge aren't sampled; a negative barrier means that the Fermi level lies in the band, and its size is rough", "VASP supplied the band edges' small steps from the k-mesh to the true extrema, and the spin–orbit shift"], "caution": "Some of these results are doubtful; see the notes after them.", "electron_barrier_eV": 1.36, "hole_barrier_eV": 0.87, "hse06_band_gap_eV": 2.23, "interface_energy_J_per_m2": 0.4, "interface_energy_with_no_reservoir_J_per_m2": 0.8, "values_are": "means over the cells", "cells_without_a_result": 0, "barrier_standard_error_eV": 0.1, "barrier_standard_error_is": "from the 0.14 eV by which such a contact's cells usually scatter", "chemical_potentials_against_the_elements_eV": {"Ga": -0.53, "P": -0.53, "Mo": -0.11, "Ni": -0.04}, "cells": [{"contact_face": "(110)", "contact_strains_percent": [5.8, -2.5], "area_angstrom2": 89.1, "formula": "Ga54Mo18Ni71P63", "electron_barrier_eV": 1.37, "hole_barrier_eV": 0.86, "interface_energy_J_per_m2": 0.34, "rough_electron_barriers_at_the_semiconductors_upper_and_lower_faces_from_the_field_in_its_middle_eV": [1.25, 1.49], "k_mesh": [4, 2, 1], "largest_force_eV_per_angstrom": 0.052, "relaxation_settled": true, "thickest_mixed_layer_angstrom": 1.9, "contact_atoms": 89, "contact_atoms_over_3.6_angstrom_from_the_semiconductors": 36, "structure_from_the_learned_potential": {"lattice_angstrom": [[7.707, 0.0, 0.0], [0.0, 11.561, 0.0], [3.37, -0.671, 37.544]], "species": ["Ni", "Ni", "Ni", "Ni", "Ni", "Ni", "Mo", "Mo", "Mo", "Mo", "Mo", "Mo", "Ni", "Ni", "Ni", "Ni", "Ni", "Ni", "P", "Ni", "P", "Ni", "Ni", "Ni", "Ni", "P", "Ni", "Ni", "Ni", "P", "P", "Ni", "Ni", "Ni", "P", "P", "Ni", "Ga", "Ga", "Ga", "Ga", "Ga", "Ga", "P", "P", "P", "P", "P", "P", "Ga", "Ga", "Ga", "Ga", "Ga", "Ga", "P", "P", "P", "P", "P", "P", "Ga", "Ga", "Ga", "Ga", "Ga", "Ga", "P", "P", "P", "P", "P", "P", "Ga", "Ga", "Ga", "Ga", "Ga", "Ga", "P", "P", "P", "P", "P", "P", "Ga", "Ga", "Ga", "Ga", "Ga", "Ga", "P", "P", "P", "P", "P", "P", "Ga", "Ga", "Ga", "Ga", "Ga", "Ga", "P", "P", "P", "P", "P", "P", "Ga", "Ga", "Ga", "Ga", "Ga", "Ga", "P", "P", "P", "P", "P", "P", "Ga", "Ga", "Ga", "Ga", "Ga", "Ga", "P", "P", "P", "P", "P", "P", "Ga", "Ga", "Ga", "Ga", "Ga", "Ga", "P", "P", "Ni", "Ni", "Ni", "P", "P", "Ni", "Ni", "Ni", "P", "P", "P", "Ni", "Ni", "Ni", "Ni", "Ni", "P", "Ni", "Ni", "Ni", "Ni", "Ni", "Ni", "Mo", "Mo", "Mo", "Mo", "Mo", "Mo", "Ni", "Ni", "Ni", "Ni", "Ni", "Ni", "Ni", "Ni", "Ni", "Ni", "Ni", "Ni", "Ni", "Ni", "Ni", "Ni", "Ni", "Ni", "Mo", "Mo", "Mo", "Mo", "Mo", "Mo", "Ni", "Ni", "Ni", "Ni", "Ni", "Ni", "Ni", "Ni", "Ni", "Ni", "Ni", "Ni"], "cartesian_positions_angstrom": [[3.195, 5.47, -17.165], [4.026, 9.928, -17.026], [5.988, 1.476, -17.007], [0.689, 9.287, -17.021], [6.563, 6.118, -17.034], [1.393, 2.248, -16.969], [2.013, 11.349, -16.209], [4.5, 7.456, -16.277], [6.435, 10.582, -16.175], [1.186, 6.79, -16.211], [3.87, 2.834, -16.153], [6.977, 3.646, -16.127], [1.723, 4.396, -15.679], [4.912, 5.032, -15.577], [4.385, 0.264, -15.571], [6.824, 8.121, -15.537], [2.474, 8.848, -15.454], [0.094, 1.184, -14.979], [5.696, 1.866, -14.73], [4.735, 9.363, -14.722], [1.963, 2.396, -14.722], [7.037, 5.743, -14.604], [0.764, 10.309, -14.359], [3.245, 6.878, -14.09], [3.133, 10.832, -13.755], [1.383, 5.639, -13.793], [3.188, 4.296, -13.743], [0.46, 3.64, -13.769], [0.75, 7.794, -13.716], [6.637, 9.45, -13.724], [4.994, 5.64, -13.541], [3.685, 1.71, -13.571], [5.854, 11.484, -13.538], [5.689, 3.64, -13.426], [1.529, 0.564, -13.243], [2.583, 8.843, -13.227], [5.766, 7.569, -13.215], [4.329, 11.499, -11.693], [7.326, 0.053, -11.622], [4.098, 3.805, -11.586], [7.265, 3.814, -11.596], [7.388, 7.678, -11.509], [4.18, 7.73, -11.511], [3.875, 1.858, -10.277], [0.027, 9.668, -10.256], [7.651, 1.934, -10.207], [7.642, 5.725, -10.223], [3.838, 5.756, -10.221], [3.965, 9.678, -10.188], [1.922, 1.907, -8.91], [1.965, 9.652, -8.907], [1.896, 5.756, -8.887], [5.757, 1.927, -8.819], [5.859, 9.657, -8.808], [5.747, 5.783, -8.817], [1.93, 7.707, -7.537], [1.936, -0.002, -7.512], [1.917, 3.831, -7.519], [5.794, 7.716, -7.476], [5.756, 3.854, -7.472], [5.792, 0.011, -7.457], [3.853, 0.0, -6.129], [3.834, 3.853, -6.128], [3.851, 7.71, -6.141], [0.017, 0.005, -6.127], [-0.005, 3.85, -6.137], [0.017, 7.708, -6.135], [3.854, 1.927, -4.769], [3.854, 5.781, -4.769], [3.854, 9.634, -4.769], [0.0, 1.927, -4.769], [0.0, 5.781, -4.769], [0.0, 9.634, -4.769], [5.781, 9.634, -3.406], [5.781, 1.927, -3.406], [5.781, 5.781, -3.406], [1.927, 9.634, -3.406], [1.927, 1.927, -3.406], [1.927, 5.781, -3.406], [5.781, 0.0, -2.044], [5.781, 3.854, -2.044], [5.781, 7.708, -2.044], [1.927, 0.0, -2.044], [1.927, 3.854, -2.044], [1.927, 7.708, -2.044], [0.0, 7.708, -0.681], [0.0, 0.0, -0.681], [0.0, 3.854, -0.681], [3.854, 7.708, -0.681], [3.854, 0.0, -0.681], [3.854, 3.854, -0.681], [0.0, 9.634, 0.681], [0.0, 1.927, 0.681], [0.0, 5.781, 0.681], [3.854, 9.634, 0.681], [3.854, 1.927, 0.681], [3.854, 5.781, 0.681], [1.927, 5.781, 2.044], [1.927, 9.634, 2.044], [1.927, 1.927, 2.044], [5.781, 5.781, 2.044], [5.781, 9.634, 2.044], [5.781, 1.927, 2.044], [1.927, 7.708, 3.406], [1.927, 0.0, 3.406], [1.927, 3.854, 3.406], [5.781, 7.708, 3.406], [5.781, 0.0, 3.406], [5.781, 3.854, 3.406], [3.854, 3.854, 4.769], [3.854, 7.708, 4.769], [3.854, 0.0, 4.769], [7.708, 3.854, 4.769], [7.708, 7.708, 4.769], [7.708, 0.0, 4.769], [3.86, 5.781, 6.126], [3.856, 9.64, 6.148], [3.861, 1.924, 6.132], [7.703, 5.784, 6.107], [7.69, 9.632, 6.146], [7.707, 1.918, 6.138], [1.912, 5.781, 7.452], [1.939, 1.859, 7.485], [5.8, 5.806, 7.477], [1.916, 9.604, 7.498], [5.778, 1.913, 7.504], [5.775, 9.654, 7.543], [1.923, 3.823, 8.792], [5.832, 3.853, 8.848], [1.934, 11.509, 8.864], [1.906, 7.679, 8.855], [5.75, 7.714, 8.881], [5.851, 0.038, 8.951], [3.857, 4.392, 9.944], [0.066, 4.156, 10.189], [3.816, 7.286, 10.182], [3.886, 11.515, 10.239], [7.681, 7.554, 10.244], [0.096, 0.333, 10.355], [0.154, 9.643, 11.651], [3.012, 1.566, 11.802], [3.652, 5.586, 11.863], [7.634, 5.844, 11.875], [0.785, 2.016, 11.957], [3.716, 9.98, 12.168], [5.655, 6.618, 12.481], [6.616, 11.151, 12.542], [1.735, 11.295, 12.534], [3.924, 7.86, 12.558], [3.72, 3.508, 12.583], [7.323, 3.721, 12.63], [1.817, 6.68, 12.69], [1.843, 8.903, 12.806], [7.156, 8.104, 13.124], [1.756, 4.391, 13.184], [4.281, 0.279, 13.246], [5.458, 4.619, 13.33], [0.201, 0.873, 13.769], [5.048, 9.515, 14.016], [2.366, 1.627, 14.073], [5.606, 2.292, 14.119], [7.528, 5.577, 14.257], [0.398, 10.105, 14.302], [3.254, 6.111, 14.278], [2.877, 10.626, 14.886], [5.506, 6.944, 14.898], [0.297, 3.046, 14.903], [1.142, 7.6, 14.971], [3.634, 3.702, 15.04], [6.114, 11.497, 15.082], [3.464, 8.251, 15.642], [4.104, 1.185, 15.756], [5.966, 4.362, 15.76], [6.735, 8.891, 15.791], [1.632, 5.06, 15.789], [0.875, 0.469, 15.837], [1.375, 9.593, 16.539], [3.951, 5.759, 16.529], [6.486, 1.927, 16.553], [4.713, 10.195, 16.568], [7.319, 6.415, 16.559], [2.134, 2.523, 16.569], [7.056, 10.877, 17.375], [1.947, 7.07, 17.304], [4.473, 3.16, 17.356], [5.232, 7.76, 17.375], [0.08, 3.905, 17.364], [2.692, 0.024, 17.377], [7.606, 8.391, 18.111], [2.449, 4.536, 18.092], [5.033, 0.676, 18.125], [0.635, 1.414, 18.203], [3.212, 9.11, 18.162], [5.75, 5.258, 18.119], [5.566, 9.752, 18.944], [0.431, 5.924, 18.864], [2.98, 2.045, 18.937], [1.21, 10.451, 18.995], [3.746, 6.603, 18.964], [6.302, 2.724, 19.003], [3.538, 11.08, 19.722], [6.052, 7.263, 19.692], [0.914, 3.446, 19.677], [6.885, 0.243, 19.758], [1.739, 7.947, 19.748], [4.229, 4.094, 19.711]]}, "structure_relaxed_in_r2scan": {"lattice_angstrom": [[7.707, 0.0, 0.0], [0.0, 11.561, 0.0], [3.382, -0.622, 37.569]], "species": ["Ni", "Ni", "Ni", "Ni", "Ni", "Ni", "Mo", "Mo", "Mo", "Mo", "Mo", "Mo", "Ni", "Ni", "Ni", "Ni", "Ni", "Ni", "P", "Ni", "P", "Ni", "Ni", "Ni", "Ni", "P", "Ni", "Ni", "Ni", "P", "P", "Ni", "Ni", "Ni", "P", "P", "Ni", "Ga", "Ga", "Ga", "Ga", "Ga", "Ga", "P", "P", "P", "P", "P", "P", "Ga", "Ga", "Ga", "Ga", "Ga", "Ga", "P", "P", "P", "P", "P", "P", "Ga", "Ga", "Ga", "Ga", "Ga", "Ga", "P", "P", "P", "P", "P", "P", "Ga", "Ga", "Ga", "Ga", "Ga", "Ga", "P", "P", "P", "P", "P", "P", "Ga", "Ga", "Ga", "Ga", "Ga", "Ga", "P", "P", "P", "P", "P", "P", "Ga", "Ga", "Ga", "Ga", "Ga", "Ga", "P", "P", "P", "P", "P", "P", "Ga", "Ga", "Ga", "Ga", "Ga", "Ga", "P", "P", "P", "P", "P", "P", "Ga", "Ga", "Ga", "Ga", "Ga", "Ga", "P", "P", "P", "P", "P", "P", "Ga", "Ga", "Ga", "Ga", "Ga", "Ga", "P", "P", "Ni", "Ni", "Ni", "P", "P", "Ni", "Ni", "Ni", "P", "P", "P", "Ni", "Ni", "Ni", "Ni", "Ni", "P", "Ni", "Ni", "Ni", "Ni", "Ni", "Ni", "Mo", "Mo", "Mo", "Mo", "Mo", "Mo", "Ni", "Ni", "Ni", "Ni", "Ni", "Ni", "Ni", "Ni", "Ni", "Ni", "Ni", "Ni", "Ni", "Ni", "Ni", "Ni", "Ni", "Ni", "Mo", "Mo", "Mo", "Mo", "Mo", "Mo", "Ni", "Ni", "Ni", "Ni", "Ni", "Ni", "Ni", "Ni", "Ni", "Ni", "Ni", "Ni"], "cartesian_positions_angstrom": [[3.169, 5.48, -17.143], [4.039, 9.904, -17.062], [5.955, 1.471, -17.037], [0.689, 9.285, -17.056], [6.561, 6.103, -17.08], [1.416, 2.262, -16.999], [2.009, 11.335, -16.238], [4.538, 7.481, -16.348], [6.407, 10.545, -16.164], [1.15, 6.792, -16.272], [3.87, 2.83, -16.113], [6.976, 3.608, -16.12], [1.665, 4.441, -15.63], [4.938, 5.027, -15.628], [4.362, 0.211, -15.56], [6.829, 8.126, -15.514], [2.487, 8.824, -15.511], [0.102, 1.145, -15.046], [5.698, 1.814, -14.73], [4.715, 9.296, -14.686], [1.938, 2.368, -14.755], [7.079, 5.714, -14.642], [0.746, 10.208, -14.45], [3.137, 6.718, -14.384], [3.094, 10.774, -13.75], [1.338, 5.552, -13.665], [3.176, 4.258, -13.731], [0.413, 3.568, -13.772], [0.83, 7.708, -13.733], [6.616, 9.46, -13.691], [4.972, 5.691, -13.62], [3.643, 1.633, -13.632], [5.831, 11.477, -13.508], [5.645, 3.662, -13.484], [1.457, 0.473, -13.289], [2.707, 8.697, -13.286], [5.886, 7.542, -13.184], [4.288, 11.546, -11.704], [7.329, 0.083, -11.62], [4.152, 3.788, -11.589], [7.174, 3.843, -11.605], [7.479, 7.708, -11.495], [4.254, 7.764, -11.511], [3.866, 1.869, -10.251], [0.059, 9.698, -10.249], [7.64, 1.966, -10.213], [7.628, 5.735, -10.222], [3.83, 5.769, -10.257], [3.985, 9.705, -10.197], [1.91, 1.921, -8.908], [1.99, 9.66, -8.904], [1.897, 5.756, -8.904], [5.754, 1.944, -8.813], [5.873, 9.676, -8.813], [5.725, 5.802, -8.829], [1.936, 7.708, -7.545], [1.94, 0.007, -7.512], [1.918, 3.843, -7.518], [5.794, 7.73, -7.479], [5.754, 3.874, -7.471], [5.802, 0.024, -7.452], [3.855, 0.002, -6.131], [3.83, 3.854, -6.128], [3.849, 7.71, -6.145], [0.026, 0.005, -6.125], [-0.005, 3.853, -6.14], [0.023, 7.708, -6.142], [3.854, 1.927, -4.769], [3.854, 5.781, -4.769], [3.854, 9.634, -4.769], [0.0, 1.927, -4.769], [0.0, 5.781, -4.769], [0.0, 9.634, -4.769], [5.781, 9.634, -3.406], [5.781, 1.927, -3.406], [5.781, 5.781, -3.406], [1.927, 9.634, -3.406], [1.927, 1.927, -3.406], [1.927, 5.781, -3.406], [5.781, 0.0, -2.044], [5.781, 3.854, -2.044], [5.781, 7.708, -2.044], [1.927, 0.0, -2.044], [1.927, 3.854, -2.044], [1.927, 7.708, -2.044], [0.0, 7.708, -0.681], [0.0, 0.0, -0.681], [0.0, 3.854, -0.681], [3.854, 7.708, -0.681], [3.854, 0.0, -0.681], [3.854, 3.854, -0.681], [0.0, 9.634, 0.681], [0.0, 1.927, 0.681], [0.0, 5.781, 0.681], [3.854, 9.634, 0.681], [3.854, 1.927, 0.681], [3.854, 5.781, 0.681], [1.927, 5.781, 2.044], [1.927, 9.634, 2.044], [1.927, 1.927, 2.044], [5.781, 5.781, 2.044], [5.781, 9.634, 2.044], [5.781, 1.927, 2.044], [1.927, 7.708, 3.406], [1.927, 0.0, 3.406], [1.927, 3.854, 3.406], [5.781, 7.708, 3.406], [5.781, 0.0, 3.406], [5.781, 3.854, 3.406], [3.854, 3.854, 4.769], [3.854, 7.708, 4.769], [3.854, 0.0, 4.769], [7.708, 3.854, 4.769], [7.708, 7.708, 4.769], [7.708, 0.0, 4.769], [3.861, 5.783, 6.135], [3.847, 9.641, 6.155], [3.853, 1.925, 6.126], [7.702, 5.786, 6.116], [7.689, 9.629, 6.148], [7.703, 1.917, 6.141], [1.91, 5.797, 7.468], [1.938, 1.861, 7.487], [5.8, 5.803, 7.497], [1.905, 9.611, 7.513], [5.762, 1.912, 7.496], [5.773, 9.655, 7.54], [1.925, 3.83, 8.794], [5.829, 3.842, 8.859], [1.91, 11.518, 8.888], [1.899, 7.687, 8.894], [5.727, 7.72, 8.896], [5.831, 0.038, 8.935], [3.854, 4.405, 9.958], [0.068, 3.976, 10.207], [3.808, 7.299, 10.241], [3.878, 11.468, 10.24], [7.657, 7.573, 10.254], [0.049, 0.378, 10.354], [0.12, 9.669, 11.68], [3.051, 1.561, 11.789], [3.653, 5.553, 11.897], [7.611, 5.812, 11.841], [0.814, 2.013, 11.947], [3.715, 9.954, 12.163], [5.634, 6.59, 12.48], [6.638, 11.233, 12.544], [1.765, 11.299, 12.512], [3.92, 7.846, 12.599], [3.763, 3.473, 12.623], [7.426, 3.749, 12.6], [1.792, 6.659, 12.713], [1.828, 8.885, 12.732], [7.225, 8.006, 13.052], [1.815, 4.368, 13.209], [4.28, 0.258, 13.229], [5.539, 4.569, 13.293], [0.26, 0.846, 13.79], [5.125, 9.536, 13.977], [2.4, 1.651, 14.042], [5.453, 2.274, 14.138], [7.576, 5.613, 14.224], [0.386, 10.074, 14.245], [3.235, 6.107, 14.295], [2.886, 10.572, 14.852], [5.528, 6.923, 14.881], [0.226, 3.03, 14.846], [1.172, 7.641, 14.967], [3.63, 3.725, 15.073], [6.138, 11.535, 15.082], [3.514, 8.25, 15.654], [4.062, 1.146, 15.786], [5.965, 4.391, 15.767], [6.746, 8.908, 15.798], [1.621, 5.049, 15.823], [0.902, 0.444, 15.844], [1.379, 9.594, 16.539], [3.937, 5.779, 16.548], [6.459, 1.924, 16.567], [4.729, 10.222, 16.548], [7.345, 6.411, 16.554], [2.102, 2.541, 16.527], [7.081, 10.895, 17.38], [1.965, 7.111, 17.309], [4.472, 3.2, 17.363], [5.265, 7.767, 17.362], [0.081, 3.89, 17.368], [2.706, 0.016, 17.402], [7.62, 8.391, 18.115], [2.445, 4.532, 18.104], [5.044, 0.687, 18.138], [0.63, 1.444, 18.206], [3.24, 9.154, 18.151], [5.77, 5.292, 18.127], [5.571, 9.799, 18.944], [0.422, 5.942, 18.862], [2.976, 2.074, 18.934], [1.228, 10.453, 19.01], [3.76, 6.613, 18.951], [6.302, 2.752, 19.019], [3.536, 11.121, 19.747], [6.046, 7.303, 19.686], [0.911, 3.453, 19.686], [6.918, 0.295, 19.772], [1.796, 7.975, 19.738], [4.246, 4.127, 19.725]]}}, {"contact_face": "(010)", "contact_strains_percent": [2.6, -2.6], "area_angstrom2": 74.3, "formula": "Ga45Mo20Ni69P50", "electron_barrier_eV": 1.35, "hole_barrier_eV": 0.88, "interface_energy_J_per_m2": 0.46, "rough_electron_barriers_at_the_semiconductors_upper_and_lower_faces_from_the_field_in_its_middle_eV": [1.42, 1.28], "k_mesh": [4, 4, 1], "largest_force_eV_per_angstrom": 0.04, "relaxation_settled": true, "thickest_mixed_layer_angstrom": 1.6, "contact_atoms": 89, "contact_atoms_over_3.6_angstrom_from_the_semiconductors": 45, "structure_from_the_learned_potential": {"lattice_angstrom": [[3.854, 7.707, 0.0], [-7.707, 3.854, 0.0], [1.667, -0.513, 38.933]], "species": ["Ni", "Ni", "Ni", "Ni", "Ni", "Ni", "Ni", "Ni", "Mo", "Mo", "Ni", "Mo", "Mo", "Ni", "Ni", "Ni", "P", "P", "Ni", "Ni", "Ni", "Ni", "Ni", "Ni", "P", "P", "P", "Ni", "Ni", "Ni", "Ga", "Ga", "Ga", "Ga", "Ga", "P", "P", "P", "P", "P", "Ga", "Ga", "Ga", "Ga", "Ga", "P", "P", "P", "P", "P", "Ga", "Ga", "Ga", "Ga", "Ga", "P", "P", "P", "P", "P", "Ga", "Ga", "Ga", "Ga", "Ga", "P", "P", "P", "P", "P", "Ga", "Ga", "Ga", "Ga", "Ga", "P", "P", "P", "P", "P", "Ga", "Ga", "Ga", "Ga", "Ga", "P", "P", "P", "P", "P", "Ga", "Ga", "Ga", "Ga", "Ga", "P", "P", "P", "P", "P", "Ga", "Ga", "Ga", "Ga", "Ga", "P", "P", "P", "P", "P", "Ga", "Ga", "Ga", "Ga", "Ga", "Ni", "Ni", "P", "Ni", "P", "Ni", "P", "Ni", "Ni", "Ni", "Ni", "P", "P", "Mo", "Ni", "Ni", "Ni", "Ni", "Mo", "Mo", "Mo", "Ni", "Ni", "Ni", "Ni", "Ni", "Ni", "Ni", "Ni", "Mo", "Mo", "Mo", "Mo", "Ni", "Ni", "Ni", "Ni", "Ni", "Ni", "Ni", "Ni", "Ni", "Ni", "Ni", "Ni", "Ni", "Ni", "Ni", "Ni", "Mo", "Mo", "Mo", "Mo", "Ni", "Ni", "Ni", "Ni", "Ni", "Ni", "Ni", "Ni", "Mo", "Mo", "Mo", "Mo", "Ni", "Ni", "Ni", "Ni"], "cartesian_positions_angstrom": [[-3.815, 7.401, -16.481], [0.061, 5.451, -16.461], [-5.715, 3.55, -16.373], [-4.043, 10.003, -16.415], [-1.863, 1.615, -16.343], [-5.963, 6.121, -16.356], [-0.217, 7.978, -16.363], [-2.148, 4.111, -16.314], [-1.938, 6.351, -15.308], [2.04, 4.683, -15.261], [-2.258, 8.844, -15.241], [-3.884, 2.537, -15.084], [0.09, 0.664, -15.088], [-4.1, 5.052, -15.018], [-0.152, 3.246, -15.014], [1.736, 7.182, -14.982], [-5.832, 6.138, -14.093], [-1.792, 1.891, -13.985], [-0.002, 5.469, -13.978], [-3.847, 7.333, -13.928], [-3.916, 10.011, -13.865], [-0.433, 7.858, -13.786], [-2.118, 4.156, -13.522], [-5.758, 3.992, -13.398], [-1.731, 9.57, -13.294], [1.777, 6.325, -12.927], [-2.008, 6.361, -12.932], [1.727, 4.114, -12.867], [0.117, 2.031, -12.692], [-3.526, 2.165, -12.517], [-3.852, 4.339, -11.846], [-3.67, 11.385, -11.74], [-0.369, 4.155, -11.741], [-4.035, 7.709, -11.531], [0.178, 7.603, -11.465], [-0.027, 1.931, -10.4], [-3.776, 1.985, -10.282], [-3.8, 9.63, -10.192], [-3.897, 5.844, -10.109], [-0.059, 5.756, -10.074], [-1.891, 1.922, -8.931], [-5.88, 5.773, -8.904], [-1.855, 9.642, -8.896], [1.956, 5.759, -8.824], [-1.969, 5.802, -8.746], [-5.786, 3.857, -7.52], [1.944, 7.72, -7.512], [-5.794, 7.679, -7.493], [-1.924, 3.819, -7.491], [-1.92, 7.751, -7.465], [0.021, 7.712, -6.127], [-3.859, 3.853, -6.137], [-3.86, 7.711, -6.124], [0.008, -0.004, -6.135], [-0.005, 3.856, -6.122], [-3.854, 1.927, -4.769], [-3.854, 5.781, -4.769], [-3.854, 9.634, -4.769], [0.0, 1.927, -4.769], [0.0, 5.781, -4.769], [1.927, 5.781, -3.406], [-1.927, 1.927, -3.406], [-1.927, 5.781, -3.406], [-1.927, 9.634, -3.406], [-5.781, 5.781, -3.406], [1.927, 7.708, -2.044], [-1.927, 3.854, -2.044], [-1.927, 7.708, -2.044], [-5.781, 3.854, -2.044], [1.927, 3.854, -2.044], [-3.854, 7.708, -0.681], [0.0, 0.0, -0.681], [0.0, 3.854, -0.681], [0.0, 7.708, -0.681], [-3.854, 3.854, -0.681], [-3.854, 9.634, 0.681], [0.0, 1.927, 0.681], [0.0, 5.781, 0.681], [0.0, 9.634, 0.681], [-3.854, 5.781, 0.681], [-1.927, 5.781, 2.044], [-1.927, 9.634, 2.044], [-5.781, 5.781, 2.044], [1.927, 5.781, 2.044], [-1.927, 1.927, 2.044], [-1.927, 7.708, 3.406], [-5.781, 3.854, 3.406], [1.927, 3.854, 3.406], [1.927, 7.708, 3.406], [-1.927, 3.854, 3.406], [0.0, 3.854, 4.769], [0.0, 7.708, 4.769], [-3.854, 3.854, 4.769], [-3.854, 7.708, 4.769], [-3.854, 11.561, 4.769], [-0.019, 5.78, 6.146], [-0.063, 9.629, 6.134], [-3.872, 5.788, 6.152], [-3.797, 9.624, 6.101], [0.034, 1.934, 6.136], [-1.947, 1.991, 7.387], [1.987, 5.698, 7.396], [-1.958, 5.834, 7.539], [-5.774, 5.743, 7.584], [-1.956, 9.64, 7.598], [1.921, 7.69, 8.619], [-1.948, 3.86, 8.794], [-5.724, 7.716, 8.874], [-5.813, 3.825, 8.963], [-2.042, 7.752, 9.02], [0.129, 7.289, 9.97], [-0.008, 4.086, 10.081], [-3.783, 3.964, 10.267], [3.211, 7.604, 10.522], [-4.036, 7.49, 10.574], [-6.141, 3.81, 11.201], [-1.681, 8.079, 11.358], [-2.208, 2.007, 11.587], [-0.124, 5.765, 11.615], [-6.44, 5.966, 11.693], [-4.302, 5.488, 12.111], [-2.204, 6.187, 12.379], [-4.104, 2.9, 12.434], [-0.519, 3.432, 12.438], [1.353, 7.537, 12.445], [-0.34, 0.986, 12.597], [-2.297, 9.733, 12.706], [1.825, 5.266, 12.777], [-3.778, 7.87, 13.287], [-6.068, 6.782, 13.676], [-4.307, 10.43, 13.74], [-2.507, 4.482, 13.726], [-0.592, 8.458, 13.7], [-5.927, 4.213, 13.82], [-2.199, 2.008, 13.95], [-0.277, 5.874, 13.966], [-0.462, 3.594, 15.01], [1.435, 7.479, 15.03], [-4.285, 5.653, 14.982], [-2.407, 9.472, 15.013], [1.797, 4.975, 15.028], [-0.2, 1.077, 15.085], [-4.081, 3.066, 15.071], [-2.137, 6.904, 15.045], [-4.3, 10.391, 16.294], [-0.469, 8.464, 16.247], [-6.218, 6.53, 16.268], [-2.382, 4.594, 16.264], [-0.164, 5.894, 16.339], [-4.03, 7.858, 16.219], [-2.121, 2.052, 16.375], [-5.962, 4.001, 16.308], [1.738, 4.952, 17.514], [-2.127, 6.879, 17.51], [-0.197, 1.11, 17.565], [-4.061, 3.035, 17.555], [1.461, 7.497, 17.551], [-2.384, 9.436, 17.535], [-0.463, 3.633, 17.552], [-4.305, 5.572, 17.53], [-4.325, 10.403, 18.794], [-0.483, 8.464, 18.767], [-6.248, 6.543, 18.791], [-2.405, 4.606, 18.798], [-0.219, 5.917, 18.781], [-4.064, 7.86, 18.717], [-2.146, 2.072, 18.834], [-5.993, 4.016, 18.813], [1.473, 7.491, 20.031], [-2.391, 9.437, 20.02], [-0.457, 3.628, 20.055], [-4.309, 5.578, 20.044], [1.736, 4.952, 20.013], [-2.14, 6.883, 20.005], [-0.192, 1.107, 20.078], [-4.057, 3.04, 20.071], [-4.308, 10.396, 21.309], [-0.438, 8.46, 21.248], [-6.226, 6.529, 21.324], [-2.37, 4.577, 21.327], [-0.183, 5.905, 21.208], [-4.037, 7.851, 21.235], [-2.103, 2.038, 21.331], [-5.958, 4.019, 21.341]]}, "structure_relaxed_in_r2scan": {"lattice_angstrom": [[3.854, 7.707, 0.0], [-7.707, 3.854, 0.0], [1.674, -0.533, 38.926]], "species": ["Ni", "Ni", "Ni", "Ni", "Ni", "Ni", "Ni", "Ni", "Mo", "Mo", "Ni", "Mo", "Mo", "Ni", "Ni", "Ni", "P", "P", "Ni", "Ni", "Ni", "Ni", "Ni", "Ni", "P", "P", "P", "Ni", "Ni", "Ni", "Ga", "Ga", "Ga", "Ga", "Ga", "P", "P", "P", "P", "P", "Ga", "Ga", "Ga", "Ga", "Ga", "P", "P", "P", "P", "P", "Ga", "Ga", "Ga", "Ga", "Ga", "P", "P", "P", "P", "P", "Ga", "Ga", "Ga", "Ga", "Ga", "P", "P", "P", "P", "P", "Ga", "Ga", "Ga", "Ga", "Ga", "P", "P", "P", "P", "P", "Ga", "Ga", "Ga", "Ga", "Ga", "P", "P", "P", "P", "P", "Ga", "Ga", "Ga", "Ga", "Ga", "P", "P", "P", "P", "P", "Ga", "Ga", "Ga", "Ga", "Ga", "P", "P", "P", "P", "P", "Ga", "Ga", "Ga", "Ga", "Ga", "Ni", "Ni", "P", "Ni", "P", "Ni", "P", "Ni", "Ni", "Ni", "Ni", "P", "P", "Mo", "Ni", "Ni", "Ni", "Ni", "Mo", "Mo", "Mo", "Ni", "Ni", "Ni", "Ni", "Ni", "Ni", "Ni", "Ni", "Mo", "Mo", "Mo", "Mo", "Ni", "Ni", "Ni", "Ni", "Ni", "Ni", "Ni", "Ni", "Ni", "Ni", "Ni", "Ni", "Ni", "Ni", "Ni", "Ni", "Mo", "Mo", "Mo", "Mo", "Ni", "Ni", "Ni", "Ni", "Ni", "Ni", "Ni", "Ni", "Mo", "Mo", "Mo", "Mo", "Ni", "Ni", "Ni", "Ni"], "cartesian_positions_angstrom": [[-3.802, 7.426, -16.466], [0.064, 5.468, -16.442], [-5.728, 3.564, -16.389], [-4.049, 10.007, -16.411], [-1.87, 1.627, -16.34], [-5.97, 6.146, -16.338], [-0.229, 7.995, -16.345], [-2.149, 4.129, -16.285], [-1.936, 6.36, -15.299], [2.046, 4.701, -15.22], [-2.253, 8.879, -15.198], [-3.925, 2.528, -15.064], [0.068, 0.658, -15.106], [-4.135, 5.056, -15.036], [-0.158, 3.249, -15.015], [1.728, 7.176, -14.996], [-5.864, 6.146, -14.089], [-1.793, 1.911, -14.003], [0.001, 5.467, -13.923], [-3.875, 7.326, -13.955], [-3.912, 10.039, -13.847], [-0.44, 7.878, -13.803], [-2.163, 4.196, -13.566], [-5.803, 3.982, -13.444], [-1.725, 9.564, -13.19], [1.797, 6.287, -12.918], [-2.002, 6.379, -12.928], [1.737, 4.079, -12.808], [0.083, 2.014, -12.685], [-3.438, 2.107, -12.49], [-3.878, 4.286, -11.873], [-3.714, 11.381, -11.744], [-0.437, 4.154, -11.78], [-3.891, 7.731, -11.58], [0.223, 7.6, -11.467], [-0.035, 1.926, -10.409], [-3.762, 1.992, -10.264], [-3.788, 9.628, -10.193], [-3.919, 5.839, -10.159], [-0.066, 5.745, -10.09], [-1.882, 1.933, -8.917], [-5.882, 5.776, -8.917], [-1.846, 9.638, -8.883], [1.954, 5.748, -8.832], [-1.988, 5.794, -8.771], [-5.787, 3.861, -7.519], [1.946, 7.715, -7.518], [-5.792, 7.675, -7.493], [-1.926, 3.829, -7.484], [-1.924, 7.739, -7.471], [0.02, 7.709, -6.133], [-3.863, 3.854, -6.137], [-3.861, 7.709, -6.126], [0.006, -0.007, -6.137], [-0.005, 3.858, -6.123], [-3.854, 1.927, -4.769], [-3.854, 5.781, -4.769], [-3.854, 9.634, -4.769], [0.0, 1.927, -4.769], [0.0, 5.781, -4.769], [1.927, 5.781, -3.406], [-1.927, 1.927, -3.406], [-1.927, 5.781, -3.406], [-1.927, 9.634, -3.406], [-5.781, 5.781, -3.406], [1.927, 7.708, -2.044], [-1.927, 3.854, -2.044], [-1.927, 7.708, -2.044], [-5.781, 3.854, -2.044], [1.927, 3.854, -2.044], [-3.854, 7.708, -0.681], [0.0, 0.0, -0.681], [0.0, 3.854, -0.681], [0.0, 7.708, -0.681], [-3.854, 3.854, -0.681], [-3.854, 9.634, 0.681], [0.0, 1.927, 0.681], [0.0, 5.781, 0.681], [0.0, 9.634, 0.681], [-3.854, 5.781, 0.681], [-1.927, 5.781, 2.044], [-1.927, 9.634, 2.044], [-5.781, 5.781, 2.044], [1.927, 5.781, 2.044], [-1.927, 1.927, 2.044], [-1.927, 7.708, 3.406], [-5.781, 3.854, 3.406], [1.927, 3.854, 3.406], [1.927, 7.708, 3.406], [-1.927, 3.854, 3.406], [0.0, 3.854, 4.769], [0.0, 7.708, 4.769], [-3.854, 3.854, 4.769], [-3.854, 7.708, 4.769], [-3.854, 11.561, 4.769], [-0.014, 5.778, 6.142], [-0.05, 9.628, 6.129], [-3.881, 5.786, 6.148], [-3.805, 9.627, 6.098], [0.024, 1.934, 6.14], [-1.95, 1.977, 7.414], [1.987, 5.692, 7.407], [-1.961, 5.818, 7.523], [-5.786, 5.734, 7.585], [-1.951, 9.645, 7.57], [1.91, 7.672, 8.656], [-1.956, 3.86, 8.812], [-5.74, 7.703, 8.892], [-5.796, 3.812, 8.952], [-2.058, 7.755, 8.974], [0.063, 7.216, 9.939], [-0.022, 4.163, 10.085], [-3.8, 3.995, 10.272], [3.201, 7.598, 10.557], [-4.04, 7.449, 10.554], [-6.132, 3.809, 11.198], [-1.791, 8.107, 11.29], [-2.2, 1.979, 11.586], [-0.198, 5.795, 11.66], [-6.426, 5.951, 11.778], [-4.277, 5.514, 12.123], [-2.212, 6.278, 12.471], [-4.082, 2.917, 12.458], [-0.487, 3.419, 12.439], [1.352, 7.523, 12.474], [-0.357, 0.979, 12.6], [-2.28, 9.76, 12.699], [1.863, 5.306, 12.752], [-3.773, 7.921, 13.283], [-6.053, 6.846, 13.732], [-4.279, 10.449, 13.789], [-2.464, 4.509, 13.748], [-0.599, 8.44, 13.689], [-5.92, 4.251, 13.807], [-2.187, 2.017, 13.939], [-0.229, 5.836, 13.998], [-0.466, 3.569, 15.045], [1.456, 7.499, 15.037], [-4.272, 5.647, 14.99], [-2.378, 9.487, 15.007], [1.811, 5.006, 15.043], [-0.184, 1.078, 15.086], [-4.058, 3.085, 15.065], [-2.121, 6.878, 15.007], [-4.283, 10.408, 16.309], [-0.466, 8.456, 16.235], [-6.205, 6.535, 16.288], [-2.378, 4.584, 16.273], [-0.138, 5.886, 16.363], [-3.999, 7.866, 16.204], [-2.111, 2.03, 16.378], [-5.945, 3.988, 16.318], [1.768, 4.95, 17.513], [-2.104, 6.877, 17.486], [-0.176, 1.111, 17.563], [-4.041, 3.025, 17.546], [1.456, 7.498, 17.557], [-2.374, 9.447, 17.542], [-0.468, 3.637, 17.571], [-4.296, 5.58, 17.552], [-4.336, 10.41, 18.797], [-0.492, 8.469, 18.771], [-6.255, 6.557, 18.793], [-2.412, 4.611, 18.803], [-0.211, 5.915, 18.786], [-4.044, 7.861, 18.702], [-2.139, 2.065, 18.833], [-5.98, 4.019, 18.81], [1.468, 7.495, 20.016], [-2.392, 9.437, 20.008], [-0.465, 3.627, 20.046], [-4.304, 5.588, 20.041], [1.759, 4.946, 20.022], [-2.118, 6.878, 20.011], [-0.177, 1.106, 20.094], [-4.042, 3.026, 20.075], [-4.3, 10.39, 21.308], [-0.435, 8.454, 21.262], [-6.229, 6.545, 21.327], [-2.369, 4.576, 21.327], [-0.155, 5.896, 21.207], [-4.033, 7.83, 21.248], [-2.08, 2.048, 21.331], [-5.945, 4.025, 21.324]]}}], "notes_on_the_results": {"notes": ["in cells 1 and 2 the two interfaces together are rich in the semiconductor's anions, as the search could choose among a face's endings and add atoms; a real contact with fewer to draw on could have another barrier", "in all of its cells the two crystals have mixed, so the interface isn't abrupt: the barrier there is that of the mixed layer found, and not of the contact's own crystal and face, and the interface energy includes the heat of that reaction, as far as this thin cell and short search let it go", "the search could add or remove atoms at the chemical potentials given, as if from a reservoir, and the interface energy includes what that gained; had the two crystals been their only source, with pure elements left over, the same cells would give 0.80 J/m², or less if those elements reacted in turn"]}, "run_times": ["structure search with the learned potential PET-MAD, 3 runs (184 to 227 atoms): 1,008 to 1,656 s each on 16 vCPUs (AMD EPYC).", "r²SCAN relaxation in our DFT code, 2 runs (184 to 206 atoms): 389 to 436 s each on 16 vCPUs (AMD EPYC).", "r²SCAN single point in our DFT code (206 atoms): 683 s on 60 vCPUs (Intel Xeon).", "r²SCAN single point in our DFT code (184 atoms): 352 s on 60 vCPUs (Intel Xeon)."]}